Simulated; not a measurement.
{"formula": "LiBNH5", "space_group": "Pbca", "property": "band gap", "method": {"name": "HSE06, without phonons or spin–orbit coupling, but for the values that name the coupling", "program": "dft"}, "notes": ["HSE06's band edges were sought on its k-mesh, at points where the ground state's bands lie at or near their edges, and where its own levels pointed to a narrower gap. So a place that symmetry doesn't fix is usually taken from those bands, and is only rough.", "Coordinates of k are in the reciprocal axes of the conventional cell."], "values": {"band_gap_eV": 5.67, "gap_type": "indirect", "valence_top_at": "near k = (0.45, 0.06, 0)", "conduction_bottom_at": "Γ", "least_direct_gap_eV": 6.14, "least_direct_gap_at": "Γ", "band_gap_with_spin_orbit_eV": 5.67}, "structure": {"cell": {"a": 5.075, "b": 6.856, "c": 13.385}, "sites": [["Li", "8c", 0.0732, 0.0516, 0.1745], ["B", "8c", 0.0441, 0.5986, 0.8503], ["N", "8c", 0.2056, 0.0667, 0.913], ["H", "8c", 0.0412, 0.561, 0.1778], ["H", "8c", 0.0977, 0.6927, 0.7749], ["H", "8c", 0.1295, 0.1962, 0.936], ["H", "8c", 0.141, 0.1832, 0.6072], ["H", "8c", 0.2576, 0.0079, 0.4771]], "relaxed_in": "r²SCAN+rVV10", "starting_structure": "a calculated one from the Materials Project"}, "ground_state": {"method": "r²SCAN+rVV10", "program": "dft", "energy_above_hull_meV_per_atom": 35, "band_gap_eV": 4.67, "magnetic_order": "none"}, "notes_on_the_results": {"notes": ["Spin–orbit coupling doesn't change the gap in r²SCAN on this structure, and so is taken not to change HSE06's."], "on_the_method": {"known_error": "In our tests on crystals other than halides to which it gave 4 to 6 eV, HSE06 missed 14 measured band gaps by 0.4 eV on average, nearly always too narrow, and 28 edges of absorption by as much, either way."}}, "run_times": {"this_property": ["HSE06 single point with band energies (64 atoms, 18 k-points, bands at 8 k-points): 32 s on 16 vCPUs (AMD EPYC).", "r²SCAN single point (64 atoms, 24 k-points): 17 s on 4 vCPUs (AMD EPYC).", "r²SCAN single point (64 atoms, 80 k-points): 8 s on 16 vCPUs (AMD EPYC).", "r²SCAN single point with band energies, 2 runs (64 atoms, 24 k-points): 9 s (bands at 30 k-points) and 18 s (bands at 69 k-points) on 16 vCPUs (AMD EPYC).", "r²SCAN+SOC single point with band energies (64 atoms, 24 k-points, with a search for the band edges over many further k-points): 20 s on 16 vCPUs (AMD EPYC).", "Together these used 24 vCPU-minutes.", "Of these, the runs added for a study of the band edges with spin–orbit coupling (methods run: r²SCAN, r²SCAN+SOC) used 16 vCPU-minutes.", "A calculation may also rest on runs that weren't added for it."]}}